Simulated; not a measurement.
{"formula": "Yb2Ge", "space_group": "Pnma", "property": "surface energy and work function", "of": {"face": "(0 0 1)", "termination": "Yb, with Ge at 0.65 Å beneath it as cut"}, "method": {"name": "r²SCAN on a slab", "program": "dft", "known_error": "In our r²SCAN tests, work functions were 0.2 eV too low on average and up to 0.7 (37 faces of 16 crystals), and five elements' mean surface energies within 21% of measurement; compounds' are untested."}, "notes": ["The surface stress is rough: in our test on one face of a metal, it went from 0.8 to 1.9 N/m with the mesh and the thickness.", "The cut breaks 23.3 Yb–Yb (3.48 to 3.86 Å) and 17.4 Yb–Ge (2.93 to 3.44 Å) bonds per nm², for the two new faces together.", "The slab is bare and stoichiometric. A learned potential (PET-OMat) chose its cut and starting positions, from which r²SCAN relaxed it. A reconstruction may have been missed, and no other thickness was tried.", "The values leave out spin–orbit coupling.", "The remaining notes are on the crystal's structure and ground state.", "r²SCAN binds trivalent Yb too weakly, by about 0.6 eV for each Yb atom beyond its usual error, and divalent YbCl₂ by 0.4, in our tests against measurement. It also puts Yb's filled 4f levels too high, which narrows the gap of a compound of divalent Yb or closes it."], "caution": "The crystal's structure or ground state is in some doubt; see the notes after the results.", "values": {"surface_energy_J_per_m2": 0.87, "work_function_eV": 2.81, "tensile_surface_stress_averaged_over_directions_N_per_m": -0.1, "outer_atoms_move_out_from_slab_middle_A": {"Yb": -0.15}}, "structure": {"cell": {"a": 7.314, "b": 4.703, "c": 8.976}, "sites": [["Yb", "4c", 0.0246, 0.25, 0.1816], ["Yb", "4c", 0.1543, 0.25, 0.5725], ["Ge", "4c", 0.2463, 0.25, 0.8907]], "relaxed_in": "r²SCAN", "starting_structure": "a measured one from the Crystallography Open Database", "slab": {"atoms": 24, "thickness_A": 18.0, "surface_cell": {"a": 4.7, "b": 7.31, "gamma": 90.0}}}, "ground_state": {"method": "r²SCAN", "program": "dft", "energy_above_hull_meV_per_atom": 0, "magnetic_order": "none"}, "notes_on_the_results": {"notes": ["Another cut of this face gives 1.17 J/m².", "The remaining notes are on the crystal's structure and ground state.", "Its volume ends 6% smaller than in the measured structure from which it began, which is beyond the usual error.", "Learned potentials relaxed some other structures of this formula and put them higher, and DFT didn't calculate them, so one may still be lower.", "Spin–orbit coupling takes the ground state's density of states at the Fermi level from 0.42 to 3.97 per eV per atom. So large a change may come from a sharp peak, and is then unreliable."]}, "run_times": {"this_property": ["The learned potential PET-OMat, first guess at the structure, which DFT may not use (12 atoms): 14 s on 4 vCPUs (AMD EPYC).", "The learned potential PET-OMat, screening and relaxations of candidate slabs, 3 runs (at most 112 atoms): from 35 s (1 face) to 2.7 min (13 faces) on 16 vCPUs (Intel Xeon), summing to 4.0 min.", "r²SCAN relaxation in a fixed cell, 4 runs (cell with vacuum): from 45 s (24 atoms, 40 k-points, 5 steps) to 3.1 min (24 atoms, 40 k-points, 6 steps) on 16 vCPUs, summing to 7.3 min.", "r²SCAN single point, 7 runs: from 43 s (12 atoms, 756 k-points) to 2.2 min (48 atoms, 35 k-points, cell with vacuum) on 16 vCPUs (Intel Xeon), summing to 9.6 min.", "Together these used 5.6 vCPU-hours.", "These runs were for 4 cuts of its faces together."]}}